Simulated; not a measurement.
{"formula": "WO2", "space_group": "Fm-3m", "property": "refractive index and optical absorption", "method": {"name": "r²SCAN+U by independent particles, moved to HSE06's gap, without excitons, local fields, phonons or spin–orbit coupling", "program": "dft", "known_error": "We have no test on magnets, and in our tests on 54 other crystals with direct gaps over 1.2 eV, it missed the refractive index measured below the gap by 3% on average."}, "notes": ["Those differ slightly, which adds to the error of any difference between the runs, and can by itself fail a check.", "In a magnet one shift for all transitions is crude, and those within an ion's own shell, which colour many such crystals, are missing. If p, d or f levels of W form a band edge, spin–orbit coupling mixes them, which can brighten a weak or forbidden transition, though not one that parity forbids.", "Spin–orbit coupling, which is left out, may change the gap and this spectrum.", "The onsets share the error of HSE06's gap. In our one test on a magnet of a 4d or 5d metal HSE06's gap was about 2 eV wider than the measured one, and in 44 magnetic insulators of 3d metals it missed by 0.7 eV on average.", "Coordinates of k are in the reciprocal axes of the conventional cell.", "The remaining notes are on the crystal's structure and ground state.", "The gap in r²SCAN+U may be too narrow, but a U on Mo or W can also open a gap in a crystal that is really a metal.", "The magnetic orders were compared without spin–orbit coupling, which is strong on W, and can change which is lowest.", "r²SCAN+U can choose the wrong magnetic order, or give one to a crystal that really has none."], "caution": "Some of these results are doubtful; see the notes after them.", "values": {"refractive_index_at_long_wavelengths": 2.44, "electronic_permittivity": 5.98, "refractive_index_at_589_nm": 2.52, "abbe_number": null, "onset_of_direct_absorption_at_1_per_μm_eV": 3.83, "onset_above_band_gap_eV": 1.54, "onset_of_direct_absorption_at_10_per_μm_eV": 4.09, "direct_absorption_at_589_nm_per_μm": 0, "efficiency_of_an_ideal_solar_cell_0.5_μm_thick_by_direct_absorption_percent": 0.1}, "structure": {"cell": {"a": 4.956}, "sites": [["W", "4a", 0, 0, 0], ["O", "8c", 0.25, 0.25, 0.25]], "relaxed_in": "r²SCAN+U (U = 3 eV on W)", "starting_structure": "a calculated one from the Alexandria database"}, "ground_state": {"method": "r²SCAN+U", "program": "dft", "energy_above_hull_meV_per_atom": 0, "magnetic_order": "ferromagnetic"}, "notes_on_the_results": {"notes": ["Every transition is moved down by 0.20 eV, which makes the least direct gap 3.82 eV, as in HSE06. The band gap in HSE06 is 2.29 eV, and without a phonon or the flip of a spin nothing is absorbed between the two.", "The transition across r²SCAN+U's least direct gap, at a point near k = (1, 0.41, 0), is weak: its Kane energy 2|p|²/m is 0.78 eV, as a mean over polarisations. The first transition at that point whose mean Kane energy is 1 eV or more lies 1.51 eV higher.", "Up to 11 eV, the mean ε₂, smoothed, has peaks of 1.6 at 4.2 eV and 9.4 at 7.1 eV.", "The index rises by 0.0614 from 656 to 486 nm, for an Abbe number of 24.8, which doesn't count, since with the flip of a spin the crystal could absorb some of that light across its band gap.", "Sunlight (AM1.5G) offers 9.1 mA/cm² above the band gap of 2.29 eV, of which a film 500 nm thick on a mirror, with no reflection at its front, absorbs 0.1 by direct transitions. With only the radiative loss of a perfect absorber with that gap, a film's efficiency would be 0.1%.", "HSE06 can hold up moments and open a false gap in a compound of a 4d or 5d metal that is really a metal, as many ruthenates and molybdates are.", "The remaining notes are on the crystal's structure and ground state.", "One compound that might be among its lowest competing phases, W₈O₂₁ (from the Materials Project, space group Pbam, with 116 atoms in its primitive cell), went uncalculated, so the energy above the hull may be too low.", "The lowest calculated mixture of competing phases rests on the fitted energy of W, with which that metal's compounds are usually off by 0.1 eV for each of its atoms, and seldom by over 0.3. Alloys and other metal-rich compounds of W are left out in r²SCAN+U, and one of them might lower the mixture."]}, "run_times": {"this_property": ["HSE06 single point with band energies (3 atoms, 6×6×6 k-mesh, bands at 5 k-points, spin-polarised): 8 s on 16 vCPUs (AMD EPYC).", "PBEsol+U single point, 2 runs (3 atoms, 4×4×4 k-mesh, spin-polarised): 5 s each on 4 vCPUs (AMD EPYC).", "PBEsol+U search for the lowest filling of the orbitals (3 atoms, 4×4×4 k-mesh, spin-polarised, light settings): 2 s on 4 vCPUs (AMD EPYC).", "HSE06 single point with band energies (3 atoms, 6×6×6 k-mesh, bands at 5 k-points, spin-polarised): 38 s on 16 vCPUs (AMD EPYC).", "r²SCAN+U single point with independent-particle optics, 2 runs (3 atoms, 12×12×12 k-mesh, spin-polarised): 9 s (1 k-point for the optics, 11 empty bands) and 56 s (14 empty bands) on 4 vCPUs (AMD EPYC).", "Together these used 17 vCPU-minutes."]}}